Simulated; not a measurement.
{"formula": "ZrTe5", "space_group": "Cmcm", "property": "vacancy", "of": {"defect": "Te vacancy", "charge": 0}, "method": {"name": "r²SCAN+rVV10 supercell, relaxed in a fixed cell", "program": "dft", "known_error": "In 25 pure metals the vacancy's energy was 0.3 eV from the measured one on average and up to 1.1 eV off; no alloy or metallic compound was checked, and of magnetic compounds only two oxides, whose O vacancies were 0.3 and 0.9 eV too high."}, "notes": ["An element's sites are numbered in the order in which the structure lists them.", "The values leave out spin–orbit coupling."], "caution": "The crystal's structure or ground state is in some doubt; see the notes after the results.", "values": {"formation_energy_with_its_atom_put_in_its_element_eV": null, "element_as": null, "change_of_net_moment_muB": null}, "structure": {"cell": {"a": 4.022, "b": 14.792, "c": 13.675}, "sites": [["Zr", "4c", 0, 0.1821, 0.25], ["Te", "4c", 0, 0.8324, 0.25], ["Te", "8f", 0, 0.2888, 0.0656], ["Te", "8f", 0, 0.4319, 0.6493]], "relaxed_in": "r²SCAN+rVV10", "starting_structure": "a calculated one from the Materials Project"}, "ground_state": {"method": "r²SCAN+rVV10", "program": "dft", "energy_above_hull_meV_per_atom": 0, "magnetic_order": "none"}, "notes_on_the_results": {"notes": ["Its energy isn't settled. The electrons or holes that it frees crowd the bands of so small a supercell, which can make its energy far too high. In a supercell of 60 atoms that repeats every 12.5 Å, the calculation gave 1.18 eV for the vacancy on Te2, against trigonal Te (space group P3_121). The vacancy is set against the supercell relaxed without it, which lies 0.02 eV above the undistorted crystal. A lone vacancy's energy in this crystal may be very different, so nothing here counts as a value. A learned potential (PET-OMat) gave DFT its first guess.", "The remaining notes are on the crystal's structure and ground state.", "The ground state's bands, in r²SCAN+rVV10, touch or overlap only slightly, and that functional can close a real gap."]}, "run_times": {"this_property": ["The learned potential PET-OMat, relaxations of a supercell with a vacancy (59 atoms, 3 defect positions): 37 s on 16 vCPUs (AMD EPYC).", "r²SCAN+rVV10 relaxation in a fixed cell, 5 runs (8 k-points): from 63 s (60 atoms, 6 steps) to 1.8 min (59 atoms, 11 steps) on 16 vCPUs (AMD EPYC), summing to 7.0 min.", "r²SCAN+rVV10 single point, 14 runs: from 8 s (12 atoms, 135 k-points) to 3.1 min (59 atoms, 8 k-points, spin-polarised) on 16 vCPUs, summing to 17 min.", "r²SCAN+rVV10 single point (12 atoms, 40 k-points): 16 s on 4 vCPUs (Intel Xeon).", "Together these used 6.5 vCPU-hours.", "Its runs, timed or not, include those on the perfect crystal, but not any shared ones behind its element's energy."]}}